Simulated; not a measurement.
{"formula": "Ce6MnSi2S14", "space_group": "P3", "property": "relaxed structure and formation energy", "method": {"name": "r²SCAN", "program": "dft", "known_error": "On compounds other than oxides and halides in our tests, it missed measured formation enthalpies by 0.06 eV per atom and volumes by 1.6% on average. Its competing phases and elements may have used any of our builds. Put on one zero, their energies agreed within 0.13 meV per atom in nine of ten, but about one magnetic run in fifty ended in another state."}, "notes": ["A learned potential took the relaxation's first steps, and DFT finished it. No distortion of lower symmetry was looked for, except any that an order of spins or orbitals brings, so the crystal may be unstable against one.", "The hull is built from a list of measured and predicted phases of these elements, in the same method. Most of those were relaxed by a learned potential and then loosely by DFT, which in a few left the potential's cell as it was.", "In our tests the cohesive energies of 22 transition metals missed by 0.4 eV per atom on average, and a compound carries its elements' errors in proportion.", "A label such as Ce1 counts that element's sites, in the structure's order.", "Our list of phases has no other structure of this formula, so none was compared.", "r²SCAN leaves the 4f electron of trivalent Ce at the Fermi level, which can make an insulator a metal. A partly filled 4f shell has several states in r²SCAN, and a calculation can end in one that is up to 0.1 eV per atom above the lowest.", "r²SCAN can choose the wrong magnetic order, or give one to a crystal that really has none.", "The moment on Ce is the spin alone, without the orbital moment, which opposes the spin and is usually larger."], "caution": "Some of these results are doubtful; see the notes after them.", "structure": {"cell": {"a": 10.266, "c": 5.756}, "sites": [["Ce", "3d", 0.1245, 0.3573, 0], ["Ce", "3d", 0.3569, 0.2316, 0.4941], ["Mn", "1a", 0, 0, 0.7617], ["Si", "1b", "1/3", "2/3", 0.4151], ["Si", "1c", "2/3", "1/3", 0.9073], ["S", "1b", "1/3", "2/3", 0.7793], ["S", "1c", "2/3", "1/3", 0.2721], ["S", "3d", 0.0853, 0.2436, 0.5243], ["S", "3d", 0.1142, 0.5901, 0.2747], ["S", "3d", 0.2435, 0.1605, 1.0028], ["S", "3d", 0.5249, 0.1138, 0.7685]], "relaxed_in": "r²SCAN", "before_relaxation": {"source": "a guess, made by putting other elements into another crystal's structure, and relaxing or resizing it with learned potentials", "space_group": "P3", "cell": {"a": 10.257, "c": 5.722}, "sites": [["Ce", "3d", 0.1224, 0.357, 0], ["Ce", "3d", 0.3565, 0.2337, 0.4959], ["Mn", "1a", 0, 0, 0.7596], ["Si", "1b", "1/3", "2/3", 0.414], ["Si", "1c", "2/3", "1/3", 0.9093], ["S", "1b", "1/3", "2/3", 0.7788], ["S", "1c", "2/3", "1/3", 0.2747], ["S", "3d", 0.0835, 0.2434, 0.5205], ["S", "3d", 0.1144, 0.5913, 0.2734], ["S", "3d", 0.2428, 0.1613, 0.9999], ["S", "3d", 0.524, 0.1143, 0.7696]]}}, "values": {"formation_energy_eV_per_atom": -1.932, "energy_above_hull_meV_per_atom": 0, "cohesive_energy_eV_per_atom": 5.31, "band_gap_eV": 0.82, "gap_is_direct": true, "least_direct_gap_eV": 0.82, "density_g_per_cm3": 4.43, "volume_Å3_per_atom": 22.84, "magnetic_order": "ferromagnetic", "kind_of_order_is_decided_in_this_method": false, "net_moment_μB_per_formula_unit": 11.0, "dimensions_of_bonding": 3, "is_polar": true, "nearest_neighbours_Å": {"Si–S": 2.1, "Mn–S": 2.59, "Ce–S": 2.84}, "neighbours": {"Ce1 and Ce2": "8 S at 2.84 to 3.19 Å", "Mn": "6 S (3 at 2.59 and 3 at 2.60 Å) [MnS₆ octahedron, angles 85 to 95°]", "Si1 and Si2": "4 S at 2.10 to 2.14 Å [SiS₄ tetrahedron]", "S1, S2, S4 and S6": "1 Si at 2.10 to 2.14 Å and 3 Ce at 2.91 to 3.08 Å", "S3 and S5": "1 Mn at 2.59 to 2.60 Å and 4 Ce at 2.84 to 3.19 Å"}, "shortest_distances_of_other_pairs_Å": {"Ce–Mn": 3.5, "Ce–Si": 3.68}, "lowest_mixture_of_other_formulas": [{"formula": "Ce2SiS5", "space_group": "P2_1/c", "share_of_atoms": 0.696, "formation_energy_eV_per_atom": -1.84, "structure_is_from": "the Materials Project"}, {"formula": "Ce2S3", "space_group": "Pnma", "share_of_atoms": 0.217, "formation_energy_eV_per_atom": -2.422, "structure_is_from": "the Materials Project"}, {"formula": "MnS", "space_group": "F-43m", "share_of_atoms": 0.087, "formation_energy_eV_per_atom": -1.12, "structure_is_from": "the Materials Project"}], "energy_above_that_mixture_meV_per_atom": -28}, "notes_on_the_results": {"notes": ["Through its 8 S, each Ce shares faces with 2 Ce and 1 Mn, edges with 4 Ce and 1 Si, and corners with 6 Ce, 1 Mn and 2 Si. Through its 6 S, Mn shares faces with 6 Ce, and corners with 6 Ce. Through its 4 S, each Si shares edges with 3 Ce, and corners with 6 Ce.", "The formation energy is relative to fcc Ce, antiferromagnetic δ-Mn (lower in r²SCAN than its usual form), diamond Si and orthorhombic S₈.", "The MnS in the mixture lies 45 meV per atom below its usual form, which is in space group Fm-3m (COD 9008675).", "The relaxed crystal is itself among the listed phases, one built by analogy with a form of Nd₆MnSi₂S₁₄.", "The magnetic order is undecided, since the lowest states are too close to rank with confidence.", "The magnetic order is in doubt, since the runs that ranked the orders may have filled the orbitals differently.", "The band gap is direct, at K. Both edges of the gap belong to the majority spin. The valence bands are as high at a point near k = (0, 0, 0.08), to within 0.01 eV. Here k is in the reciprocal axes of the conventional cell.", "Beside the open 4f shell of trivalent Ce, the gap in r²SCAN usually opens at the 4f levels, and one of this size was typically a third of HSE06's in our tests."]}, "run_times": {"relaxation_and_ground_state": ["The learned potential PET-OMat, first guess at the structure, which DFT may not use (23 atoms): 11 s on 4 vCPUs (AMD EPYC).", "r²SCAN single point (23 atoms, 24 k-points, spin-polarised): 18 min on 4 vCPUs (AMD EPYC).", "r²SCAN single point, 12 runs (spin-polarised): from 71 s (23 atoms, 48 k-points, light settings) to 27 min (23 atoms, 112 k-points) on 16 vCPUs, summing to 1.9 h.", "r²SCAN single point, 2 runs (46 atoms, 48 k-points, spin-polarised): 38 to 48 min each on 32 vCPUs (AMD EPYC).", "r²SCAN relaxation, with its SCF unconverged (23 atoms, 36 k-points, spin-polarised): 3.3 min on 16 vCPUs (AMD EPYC).", "r²SCAN relaxation (23 atoms, 36 k-points, spin-polarised, 8 steps): 54 min on 16 vCPUs (Intel Xeon).", "r²SCAN relaxation (46 atoms, 3×3×3 k-mesh, spin-polarised, 6 steps): 55 min on 32 vCPUs (Intel Xeon).", "r²SCAN single point, 25 runs (spin-polarised): from 33 s (23 atoms, 36 k-points, light settings) to 24 min (46 atoms, 64 k-points) on 16 vCPUs, summing to 52 min.", "r²SCAN relaxation (46 atoms, 3×3×3 k-mesh, spin-polarised, 6 steps): 4.6 min on 16 vCPUs (Intel Xeon).", "r²SCAN single point with band energies, 2 runs (23 atoms, 128 k-points, spin-polarised): 22 min (bands at 24 k-points) and 34 min (bands at 64 k-points) on 16 vCPUs (Intel Xeon).", "Together these used 153 vCPU-hours."]}}